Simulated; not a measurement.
{"formula": "MgZnO2", "space_group": "Pmc2_1", "property": "point defect", "of": {"defect": "O vacancy", "site": ["O", "2a", 0, 0.1638, 0.6163]}, "method": {"name": "r²SCAN supercell at one k-point, searched from several starting structures in PBEsol, corrected for its size, and set against HSE06's band edges, with the energies of the states that are stable or nearly so from a larger supercell of 160 atoms", "program": "VASP 6.6.1, with our DFT code for the band edges and the permittivity, and pydefect 0.10.1 for the correction", "known_error": "Seven anion vacancies' levels were 0.6 eV from measured ones on average; formation energies were 0.5 eV off for Schottky and Frenkel pairs, nearly all in halides, and a like calculation of neutral oxygen vacancies was 0.8 eV off; those tests had no larger supercell."}, "notes": ["An element's sites are numbered in the order in which the structure lists them. HSE06 often makes so wide a gap too narrow, by a few tenths of an eV or, in the widest, by over 2 eV, so levels may lie further from one edge or both than is given, and one just inside the true gap may be missed. The edges' error also passes into the formation energies of charged states, and of those with a shallow or localised carrier.", "The remaining notes are on the crystal's structure and ground state.", "The gap in r²SCAN is typically 20 to 30% too narrow, by our tests."], "caution": "Some of these results are doubtful; see the notes after them.", "values": {"host_band_gap_eV": 3.86, "stable_charges": [2, 0], "further_charges_may_be_stable": true, "transition_levels": [{"charges": "+2/0", "above_valence_band_eV": 2.28, "below_conduction_band_eV": 1.58}], "formation_energy_with_fermi_level_at_valence_band_top_eV": {"+2": -2.69, "+1": -0.35, "0": 1.87}, "formation_energy_with_fermi_level_in_mid_gap_eV": 1.17, "growth_for_these_energies": {"favours_the_defect": "most", "chemical_potentials_from_elements_at_0_K_eV": {"O": -3.27}, "in_equilibrium_with": ["the phases into which the crystal would decompose, in its place", "elemental Zn", "solid MgO from the Materials Project"]}, "opposite_growth": {"chemical_potentials_from_elements_at_0_K_eV": {"O": -1.1}, "in_equilibrium_with": ["the phases into which the crystal would decompose, in its place", "O₂ gas at 1000 K and 1 bar"], "adds_to_formation_energy_eV": 2.17}, "capture_of_a_carrier": {"charge_before": 0, "captures": "hole", "zero_phonon_line_eV": 2.22, "relaxation_energy_eV": 1.07, "mean_phonon_energy_meV": 37, "huang_rhys_factor": 28.6, "classical_barrier_to_nonradiative_capture_eV": 0.31, "emission_peak_if_radiative_eV": 1.15, "emission_width_at_300_K_eV": 0.6}}, "structure": {"cell": {"a": 3.265, "b": 5.614, "c": 5.153}, "sites": [["Mg", "2a", 0, 0.1706, 0], ["Zn", "2b", 0.5, 0.3329, 0.5002], ["O", "2a", 0, 0.1638, 0.6163], ["O", "2b", 0.5, 0.3324, 0.1146]], "relaxed_in": "r²SCAN", "starting_structure": "an ordered model of a disordered alloy, made by putting other elements into a structure from the Materials Project or the Crystallography Open Database and relaxing it with the learned potential PET-OMat"}, "ground_state": {"method": "r²SCAN", "program": "our DFT code", "energy_above_hull_meV_per_atom": 51, "magnetic_order": "none"}, "notes_on_the_results": {"notes": ["Charges from +2 to 0 were calculated, in a supercell of 64 atoms whose images lie 10.0 Å apart. There, at one mean-value k-point, away from Γ, VASP relaxed 13 defect structures with PBEsol, and then, with r²SCAN, the best at each charge that the defect held. A relaxation stops, often at its first step in the second functional, once it is predicted to gain under 4 meV more in the first or 8 meV in the second, and that gain is counted. One that runs out of steps may have up to 50 meV left. The size correction (after Kumagai and Oba) uses a static permittivity of 6.5 to 7.7 by axis. Each of two sites of O had its own search through the charges. The numbers here are for the site O1, on which the defect costs least in r²SCAN, to within 0.1 eV, in mid-gap.", "Aligned by the mean electrostatic potential, HSE06's valence-band top lies 0.91 eV below r²SCAN's, and its conduction-band bottom 0.29 eV above r²SCAN's, whose gap is 2.66 eV with the supercell's settings. Unless it is said below, a deep level stays put while those edges move, so its depth changes by that edge's shift.", "With r²SCAN, VASP also relaxed the states that are stable or nearly so in a larger supercell, of 160 atoms whose images lie 13.1 Å apart, and corrected them likewise. That changed their energies by −0.04 eV at +2, +0.01 eV at +1 and 0.00 eV at 0. The results include those changes, while the structures, the relaxation that follows a capture and any other state's energy are the first cell's. Counting from the valence-band top, the first cell alone gave (+2/0) at 2.26 eV.", "The level (+2/0) takes more than one electron at once, but there the charge +1 lies 0.06 eV higher, so near that a negative U isn't shown.", "At a charge of +2, its 2 nearest Mg (at first 1.97 Å away) move by 0.4 to 0.7 Å outwards, and its 2 nearest Zn (at first 1.98 Å away) move about 0.45 Å outwards. At a charge of 0, its 2 nearest Mg (at first 1.97 Å away) move about 0.05 Å outwards, and its 2 nearest Zn (at first 1.98 Å away) move about 0.25 Å inwards.", "These energies put the crystal 51 meV per atom above its competing phases of other formulas, so it is taken as level with them, which narrows the chemical potentials' range or fixes them.", "At a charge of 0 the defect can capture a hole from the valence-band top, which frees 2.22 eV. The atoms then move, by 4.7 amu^½ Å in mass-weighted distance, and give 1.07 eV to phonons, so the emission peaks at 1.15 eV. Of that relaxation, 0.32 eV is the correction for the cell's size, mostly for the ions' polarisation beyond it. The motion and its forces are only those within the cell. By the forces that set off that motion, the phonons' mean energy is 37 meV, and so the Huang–Rhys factor is 29. That makes the band 0.47 eV wide at half its height in the cold, and 0.60 eV at 300 K. The two states' parabolas cross 0.31 eV up, which is the classical barrier to capture without light. Any error in HSE06's gap passes into these energies. This capture is at the level (+1/0), 2.22 eV above the valence-band top and 1.64 eV below the conduction-band bottom. That isn't among the levels above, since the state at a charge of +1 misses being stable by 0.06 eV where it comes nearest. In that state, with one unpaired electron and 45% of the atoms' spin on two Zn and two O, its 2 nearest Mg (at first 1.97 Å away) move by 0.1 to 0.6 Å outwards, and its 2 nearest Zn (at first 1.98 Å away) move about 0.05 Å outwards. Stiff modes rule the phonons' mean energy, so the Huang–Rhys factor is a lower bound. In our tests in GaN, this method's emission peaks were 0.15 to 0.9 eV too low.", "No run was made at a negative charge, since the search stops where PBEsol shows no level of the defect's own for more electrons, so such a state isn't ruled out.", "The levels on the other site are only for information, and are from r²SCAN's energies in the first supercell, counted from HSE06's valence-band top. On O2 it costs 0.51 eV more in mid-gap, and has (+2/+1) at 1.92 eV; (+1/0) at 2.08 eV. Another site is within 0.1 eV of the cheapest somewhere in the gap, and its deepest level may differ from the reported site's by over 0.25 eV, so the real crystal may have both sites' levels.", "O₂ is taken as no richer than at 1000 K and 1 bar, and all else is at 0 K. With the Fermi level less than 1.34 eV above the valence-band top its energy is below zero, so it would form until it had pushed the Fermi level back. No growth is in equilibrium with so unstable a crystal. Its own atoms' chemical potentials are on average 0.05 eV higher than those that are used, and one element's may be several times that, which would shift the formation energies, but not the levels.", "Another form of this crystal is 1 meV per atom lower, so this one may be unstable to a distortion that this supercell can't hold."]}, "run_times": {"this_property": ["Our DFT code, r²SCAN single point (8 atoms, 90 k-points): 12 s on 4 vCPUs (Intel Xeon).", "Our DFT code, HSE06 single point with band energies (8 atoms, 108 k-points, bands at 4 k-points): 38 s on 16 vCPUs (AMD EPYC).", "Our DFT code, r²SCAN single point with band energies (8 atoms, 250 k-points, bands at 4 k-points): 14 s on 4 vCPUs (Intel Xeon).", "Our DFT code, r²SCAN DFPT Γ-point phonons, permittivity and Born charges with their ground state (8 atoms, 160 k-points, further k-points of its own for the field's response): 16 s on 16 vCPUs (AMD EPYC).", "pydefect, finite-size charge corrections, 16 runs: 2 to 3 s each on 4 vCPUs, summing to 36 s.", "Its runs, timed or not, include those on the perfect crystal, and any on an element, but not those behind its hull of competing phases."]}}